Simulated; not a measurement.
{"formula": "La5Ru3Al2", "space_group": "I2_13", "property": "optical response and colour of a metal", "method": {"name": "r²SCAN", "program": "dft", "known_error": "In our tests on 21 metals, its reflectance near 633 nm missed the measured one by 4 percentage points in the median, but by 19 to 28 in copper, TiN and AuAl₂, and in an earlier test by 38 in VN."}, "notes": ["The spectrum is that of independent particles, without local fields or spin–orbit coupling. The free electrons' damping isn't calculated, but taken as 0.1 eV. The transitions between bands are smeared by 0.1 eV, and their lifetimes, which would smooth peaks and dips, are left out.", "A reflectance is a flat surface's at normal incidence, and the colour is that of its mirror reflection in daylight. They and ε are means over polarisations. The film is free-standing and has that mean ε, and the sunlight is AM1.5G. The sphere is far smaller than the wavelength, and a value for a range is a mean over photon energy.", "r²SCAN misplaces the f levels of La, so the transitions from or to them are unreliable.", "The lowest plasmon is taken as the first energy at which ε₁ rises through zero with an ε₂ under 2, or under 5 if that zero is sharp. The strongest peak of energy loss can lie far higher. Over 8 eV ε₁ often grazes zero, so the plasmon can be many eV wide, and another zero could have counted. Its energy hasn't been tested against measurement."], "structure": {"cell": {"a": 9.952}, "sites": [["La", "8a", 0.1049, 0.1049, 0.1049], ["La", "12b", 0.4405, 0, 0.25], ["Ru", "12b", 0.8655, 0, 0.25], ["Al", "8a", 0.2924, 0.2924, 0.2924]], "relaxed_in": "r²SCAN", "starting_structure": "a calculated one from the Materials Project"}, "values": {"unscreened_plasma_energy_of_free_electrons_eV": 1.93, "lowest_plasmon_eV": 11.95, "interband_onset_eV": null, "reflectance_percent": {"450 nm": 56, "550 nm": 58, "633 nm": 55, "650 nm": 55}, "permittivity_at_633_nm": {"ε1": 6.9, "ε2": 27}, "interband_ε2": {"0.5 eV": 53, "0.75 eV": 41, "1 eV": 27, "1.25 eV": 31, "1.5 eV": 29, "2 eV": 27, "3 eV": 17, "5 eV": 7.0}, "colour_CIELAB": {"L*": 80, "a*": -1, "b*": 1, "C*": 2}, "sunlight_absorbed_by_an_opaque_piece_percent": 43, "daylight_through_a_10_nm_film_percent": 16, "absorption_of_a_small_sphere_in_water_um2_per_um3": {"400 to 700 nm": 12, "700 to 1350 nm": 4.1}, "mean_interband_ε2_from_800_to_2500_nm": 35}, "ground_state": {"method": "r²SCAN", "program": "dft", "energy_above_hull_meV_per_atom": 0, "magnetic_order": "none"}, "notes_on_the_results": {"notes": ["The mean ε₁ first rises through zero at 0.40 eV, but with an ε₂ of 69 that is too damped to count as a plasmon. The lowest zero that is sharp, or has little loss, is the plasmon at 11.95 eV.", "The mean ε₂ of the transitions between bands is already over 1 at 0.3 eV, the lowest energy that is looked at, so no onset is given. A clear window, in which it stays under 1 just above the plasmon, is looked for only where the plasmon lies under 5 eV.", "The absorption of a small sphere of it in water has no strong, clear peak between 0.5 and 5 eV, but rises to 75 μm² per μm³ by 5 eV. The sphere's plasmon needs ε₁ near −3.5 and a small ε₂."]}, "run_times": {"this_property": ["r²SCAN single point with independent-particle optics (20 atoms, 5×5×5 k-mesh, 286 empty bands): 26 min on 16 vCPUs (AMD EPYC)."]}}